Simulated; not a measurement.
{"formula": "CeGdH2Br4", "space_group": "P-6m2", "property": "Bader charges", "method": {"name": "r²SCAN+rVV10, with Bader's analysis of the density", "program": "our DFT code", "known_error": "In our tests on over 100 crystals, our DFT code's and VASP's mean charges of an element differed by 0.01 e in the median, and by about 0.3 e at most, in perchlorates, where our DFT code's match a calculation with all the electrons."}, "notes": ["A Bader charge is not an oxidation state: in a salt it's usually smaller, and in an alloy it also counts how the atoms share the space.", "Our own script averages the atoms' charges, and gives any maximum of the density on a bond between two like atoms of a non-metal or metalloid to those atoms.", "The remaining notes are on the crystal's structure and ground state.", "r²SCAN leaves the 4f electron of trivalent Ce at the Fermi level, which can make an insulator a metal. A partly filled 4f shell has several states in r²SCAN, and a calculation can end in one that is up to 0.1 eV per atom above the lowest.", "Beside the open 4f shell of trivalent Ce, Eu or Yb, the gap in r²SCAN+rVV10 usually opens at the 4f levels, and was 4 to 8 times too narrow in our tests on five oxides.", "r²SCAN+rVV10 can choose the wrong magnetic order, or give one to a crystal that really has none."], "caution": "The crystal's structure or ground state is in some doubt; see the notes after the results.", "values": {"mean_charges_e": {"Ce": 1.86, "Gd": 1.94, "H": -0.6, "Br": -0.65}, "mean_basin_volumes_Å3": {"Ce": 18.8, "Gd": 16.2, "H": 7.8, "Br": 34.4}}, "structure": {"cell": {"a": 3.947, "c": 13.972}, "sites": [["Ce", "1a", 0, 0, 0], ["Gd", "1b", 0, 0, 0.5], ["H", "1c", "1/3", "2/3", 0], ["H", "1f", "2/3", "1/3", 0.5], ["Br", "2h", "1/3", "2/3", 0.3647], ["Br", "2i", "2/3", "1/3", 0.1413]], "relaxed_in": "r²SCAN+rVV10", "starting_structure": "a calculated one from the Open Quantum Materials Database"}, "ground_state": {"method": "r²SCAN+rVV10", "program": "our DFT code", "energy_above_hull_meV_per_atom": 7, "magnetic_order": "ferrimagnetic", "kind_of_order_is_decided_in_this_method": false}, "notes_on_the_results": {"notes": ["The remaining notes are on the crystal's structure and ground state.", "The magnetic order is undecided, since the lowest states are too close to rank with confidence.", "A distortion to a lower symmetry strains the crystal by up to 0.2% and shifts atoms by up to 0.01 Å, which is averaged out in the structure that is given."]}, "run_times": {"this_property": ["Our DFT code, r²SCAN+rVV10 single point with Bader charges (16 atoms, 96 k-points, spin-polarised): 4.7 min on 16 vCPUs (Intel Xeon)."]}}